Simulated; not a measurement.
{"formula": "La2RhIn3", "space_group": "Pmm2", "property": "relaxed structure and formation energy", "method": {"name": "r²SCAN", "program": "dft", "known_error": "On alloys and other crystals with few anions or none in our tests, it missed measured formation enthalpies by 0.05 eV per atom and volumes by 1.5% on average. Its competing phases and elements may have used any of our builds. Put on one zero, their energies agreed within 0.13 meV per atom in nine of ten, but about one magnetic run in fifty ended in another state."}, "notes": ["A learned potential took the relaxation's first steps, and DFT finished it. No distortion of lower symmetry was looked for, except any that an order of spins or orbitals brings, so the crystal may be unstable against one.", "The hull is built from a list of measured and predicted phases of these elements, in the same method. Most of those were relaxed by a learned potential and then loosely by DFT, which in a few left the potential's cell as it was.", "In our tests the cohesive energies of 22 transition metals missed by 0.4 eV per atom on average, and a compound carries its elements' errors in proportion.", "The states at the Fermi level are averaged over about 0.1 eV.", "A label such as La1 counts that element's sites, in the structure's order.", "The formation energy is relative to double hcp La, fcc Rh and tetragonal In.", "Our list of phases has no other structure of this formula, so none was compared."], "values": {"formation_energy_eV_per_atom": -0.674, "energy_above_hull_meV_per_atom": 83, "cohesive_energy_eV_per_atom": 4.09, "band_gap_eV": 0.0, "states_at_fermi_level_per_eV_per_atom": 0.7, "unenhanced_sommerfeld_coefficient_mJ_per_K2_per_mol_of_atoms": 1.65, "density_g_per_cm3": 7.45, "volume_Å3_per_atom": 26.94, "magnetic_order": "none", "dimensions_of_bonding": 3, "is_polar": true, "nearest_neighbours_Å": {"Rh–In": 2.73, "In–In": 2.87, "La–Rh": 3.01, "La–In": 3.23}, "neighbours": {"La1": "2 Rh at 3.01 Å (82° apart), 10 In (4 at 3.31, 4 at 3.62 and 2 at 3.88 Å) and 2 La at 3.94 Å", "La2": "8 In (2 at 3.23, 4 at 3.45 and 2 at 3.56 Å), 4 Rh at 3.41 Å and 2 La at 3.94 Å", "Rh": "3 In (2 at 2.73 and 1 at 2.78 Å) and 6 La (2 at 3.01 and 4 at 3.41 Å)", "In1": "1 Rh at 2.78 Å, 2 In at 2.89 Å and 6 La (4 at 3.45 and 2 at 3.88 Å)", "In2": "2 Rh at 2.73 Å, 1 In at 2.87 Å and 6 La (2 at 3.23 and 4 at 3.31 Å)", "In3": "3 In (1 at 2.87 and 2 at 2.89 Å) and 6 La (2 at 3.56 and 4 at 3.62 Å)"}, "shortest_distances_of_other_pairs_Å": {"Rh–Rh": 3.94}, "lowest_mixture_of_other_formulas": [{"formula": "La3RhIn5", "space_group": "P-62m", "share_of_atoms": 0.75, "formation_energy_eV_per_atom": -0.735, "structure_is_from": "Alexandria"}, {"formula": "LaRhIn", "space_group": "Pnma", "share_of_atoms": 0.25, "formation_energy_eV_per_atom": -0.824, "structure_is_by_analogy": true}], "energy_above_that_mixture_meV_per_atom": 83}, "structure": {"cell": {"a": 3.936, "b": 4.89, "c": 8.398}, "sites": [["La", "1a", 0, 0, 0], ["La", "1b", 0, 0.5, 0.4312], ["Rh", "1c", 0.5, 0, 0.2715], ["In", "1c", 0.5, 0, 0.6024], ["In", "1d", 0.5, 0.5, 0.1268], ["In", "1d", 0.5, 0.5, 0.785]], "relaxed_in": "r²SCAN", "before_relaxation": {"source": "a calculated one from the Alexandria database", "space_group": "Pmm2", "cell": {"a": 3.885, "b": 4.935, "c": 8.461}, "sites": [["La", "1a", 0, 0, 0], ["La", "1b", 0, 0.5, 0.4312], ["Rh", "1c", 0.5, 0, 0.2709], ["In", "1c", 0.5, 0, 0.6019], ["In", "1d", 0.5, 0.5, 0.1263], ["In", "1d", 0.5, 0.5, 0.7843]]}}, "notes_on_the_results": {"notes": ["No lower state came from starting with parallel spins."]}, "run_times": {"relaxation_and_ground_state": ["The learned potential PET-MAD, first guess at the structure, which DFT may not use (6 atoms): 9 s on 4 vCPUs (AMD EPYC).", "r²SCAN single point, 5 runs (6 atoms): from 6 s (210 k-points, light settings) to 16 s (60 k-points, spin-polarised) on 4 vCPUs, summing to 55 s.", "r²SCAN relaxation (6 atoms, 252 k-points, 6 steps): 19 s on 4 vCPUs (AMD EPYC).", "r²SCAN single point with band energies (6 atoms, 280 k-points, bands at 250 k-points): 12 s on 16 vCPUs (AMD EPYC).", "Together these used 8.7 vCPU-minutes."]}}